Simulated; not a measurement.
{"material": "amorphous Al₅₅Hf₄₅ oxynitride with 46% N", "family": "amorphous high-κ oxides", "design": {"base": "Hf", "second": "Al", "second_percent": 55, "third": null, "third_percent": 0, "fourth": null, "fourth_percent": 0, "nitrogen": 46}, "nominal_atomic_percent": {"Al": 22.89, "Hf": 18.73, "N": 26.85, "O": 31.52}, "method": "One cell of this glass, which learned potentials quenched from the melt and DFT then relaxed. One cell's values scatter about the glass's. Springs kept the hot anions from pairing. So fast a quench leaves more disorder than a real glass has, and the composition may really crystallise or unmix. VASP then calculated the cells in r²SCAN+rVV10 at one k-point, without spin. A cell counts as relaxed if no force is over 0.15 eV/Å. A learned potential proposes how the ions follow a strain or a field, and directions in which it slides are pinned. That can leave one cell's modulus a fifth too high. The moduli are Voigt's averages, an upper bound. Neighbours are counted within 1.32 times the cation's usual distance to its three nearest anions, and their means are over the cations. The mean bond length averages each kind of bond's median. The formation energy is from the elements' crystals and molecules, whose runs had their own cutoff and k-meshes, with no correction. The electrons' responses are plain r²SCAN's. The spectrum is of independent electrons on a finer mesh, with the empty bands raised by HSE06's shift. Tauc's line is fitted where α is 30,000 to 200,000 per cm, and no gap is given where it ends well below the cells' lowest transitions. The index is at 633 nm, from ε∞ in a finite field, with that spectrum's dispersion.", "check_against_measurements": {"summary": "Against measurements on dense films and bulk glasses of oxides and oxynitrides, this method's mean error, and its root-mean-square error in a change, were: density 1% low and 5% (45 cases); Young's modulus 18% low and 21% (29 cases); index 1% high and 3% (34 cases); dielectric constant κ 3% low and 37% (76 cases); Tauc gap 13% low and 23% (31 cases, and 1 with no value). Over amorphous materials of all sorts, they were 1% high and 2% for 50 bond lengths, and 1% high and 13% for 53 coordination numbers. No formation energy or thermal conductivity was compared.", "properties": {"density": {"bar": "met", "least_change_taken_as_resolved": "12%"}, "Young's modulus": {"bar": "missed, with an error in a change of 21% (23% among films), against a bar of 11% and 64% for predicting no change", "least_change_taken_as_resolved": "26%"}, "refractive index": {"bar": "missed, with an error in a change of 4.1% among films, against a bar of 3.5% and 19% for predicting no change", "least_change_taken_as_resolved": "7%"}, "dielectric constant κ": {"bar": "missed, with an error in a change of 37% (45% among films), against a bar of 15% and 90% for predicting no change", "least_change_taken_as_resolved": "57%"}, "Tauc gap": {"bar": "missed, with an error in a change of 23%, against a bar of 9% and 39% for predicting no change", "least_change_taken_as_resolved": "26%"}, "mean bond length": {"bar": "missed, with an error in a change of 2.7% among films, against a bar of 2% and 22% for predicting no change", "least_change_taken_as_resolved": "4%"}, "mean coordination number": {"bar": "missed, with an error in a change of 13% (15% among films), against a bar of 10% and 69% for predicting no change", "least_change_taken_as_resolved": "17%"}}}, "atoms_in_the_cell": {"Al": 23, "Hf": 19, "N": 27, "O": 32}, "density_g_per_cm3": 6.704, "youngs_modulus_gpa": 177.163, "mean_coordination": 4.881, "mean_bond_length_angstrom": 1.988, "formation_energy_ev_per_atom": -2.515, "static_dielectric_constant": 15.085, "refractive_index": 2.159, "tauc_gap_ev": 3.955, "bulk_modulus_gpa": 156.425, "shear_modulus_gpa": 67.556, "electronic_dielectric_constant": 4.461, "hse06_gap_between_levels_at_gamma_ev": 3.964, "failures": [], "structure_from_the_learned_potential": {"cubic_cell_side_angstrom": 10.681, "positions_angstrom": {"Al": [[5.307, 6.791, 9.259], [1.495, 9.647, 8.725], [2.991, 3.121, 2.63], [8.897, 5.223, 5.204], [5.203, 3.3, 4.69], [0.281, 9.91, 3.035], [7.504, 2.853, 6.745], [2.384, 6.726, 8.924], [1.267, 3.827, 5.198], [0.054, 7.15, 1.383], [5.782, 9.663, 9.55], [7.844, 7.176, 0.148], [1.398, 0.829, 0.972], [7.286, 0.188, 5.741], [9.201, 4.723, 2.187], [9.853, 9.461, 6.209], [10.066, 7.383, 9.134], [3.688, 4.533, 10.603], [6.083, 6.607, 4.69], [9.711, 2.046, 1.223], [1.937, 5.576, 2.475], [4.998, 1.473, 7.346], [3.416, 8.126, 4.058]], "Hf": [[4.592, 1.48, 0.143], [6.11, 9.106, 2.034], [7.017, 1.921, 2.49], [2.948, 8.776, 0.773], [1.811, 0.392, 6.006], [2.483, 3.32, 8.156], [7.216, 4.612, 10.029], [0.262, 4.306, 10.24], [3.926, 5.774, 6.259], [4.386, 9.147, 6.634], [8.587, 7.862, 3.911], [3.714, 0.264, 3.106], [7.552, 1.629, 9.739], [1.087, 6.706, 5.707], [8.991, 9.876, 0.626], [7.476, 7.599, 7.42], [10.054, 1.267, 8.045], [9.518, 1.798, 4.605], [5.748, 5.379, 2.01]], "N": [[0.413, 10.35, 7.388], [6.912, 8.84, 0.164], [9.57, 7.883, 0.15], [5.78, 2.746, 6.298], [5.579, 0.462, 2.324], [5.832, 0.791, 8.989], [10.379, 0.312, 1.659], [0.156, 5.297, 1.459], [7.784, 5.472, 1.123], [2.172, 5.028, 9.555], [3.531, 4.698, 1.815], [9.149, 0.33, 9.537], [2.462, 4.434, 6.39], [5.349, 5.444, 10.63], [9.114, 2.893, 2.778], [3.824, 2.886, 9.64], [5.696, 8.459, 8.152], [4.113, 8.735, 2.466], [7.632, 6.492, 5.686], [3.047, 9.863, 4.902], [8.539, 1.23, 6.656], [4.717, 7.616, 5.356], [6.509, 7.138, 3.006], [10.575, 10.581, 4.706], [3.014, 1.576, 1.599], [2.219, 6.686, 4.1], [7.358, 6.467, 9.13]], "O": [[8.001, 1.026, 0.991], [10.349, 8.224, 2.774], [8.054, 9.364, 2.647], [10.651, 5.058, 5.559], [0.58, 2.836, 8.539], [6.266, 2.717, 0.445], [9.07, 5.86, 3.567], [10.233, 7.9, 5.39], [2.518, 7.116, 7.13], [5.094, 5.097, 4.711], [1.744, 10.272, 10.348], [8.044, 9.251, 5.67], [0.669, 2.228, 5.631], [1.637, 3.917, 3.486], [6.128, 3.608, 3.101], [7.614, 1.028, 4.22], [4.794, 5.713, 7.951], [3.673, 7.541, 9.851], [8.515, 3.573, 5.507], [1.078, 7.948, 9.073], [9.291, 8.307, 7.813], [3.19, 1.636, 7.054], [1.831, 7.221, 1.353], [10.093, 5.649, 9.051], [5.604, 0.027, 6.272], [1.923, 10.013, 2.272], [4.438, 10.036, 10.679], [7.631, 3.249, 8.461], [2.894, 9.845, 7.71], [0.658, 2.44, 0.541], [8.988, 3.249, 10.607], [3.867, 2.304, 4.013]]}}, "structure_relaxed_by_dft": {"cubic_cell_side_angstrom": 10.669, "positions_angstrom": {"Al": [[5.315, 6.798, 9.25], [1.466, 9.62, 8.719], [2.985, 3.117, 2.624], [8.886, 5.208, 5.18], [5.199, 3.303, 4.666], [0.295, 9.89, 3.055], [7.498, 2.861, 6.726], [2.407, 6.738, 8.903], [1.251, 3.824, 5.183], [0.064, 7.135, 1.379], [5.769, 9.662, 9.542], [7.841, 7.184, 0.144], [1.391, 0.811, 0.99], [7.27, 0.176, 5.741], [9.186, 4.718, 2.173], [9.851, 9.401, 6.213], [10.039, 7.331, 9.108], [3.683, 4.546, 10.584], [6.083, 6.605, 4.661], [9.696, 2.03, 1.215], [1.943, 5.574, 2.478], [4.986, 1.467, 7.319], [3.411, 8.118, 4.063]], "Hf": [[4.569, 1.505, 0.12], [6.098, 9.108, 2.019], [7.02, 1.911, 2.492], [2.944, 8.771, 0.786], [1.803, 0.39, 6.022], [2.476, 3.344, 8.12], [7.23, 4.636, 9.983], [0.271, 4.283, 10.236], [3.959, 5.774, 6.243], [4.351, 9.119, 6.656], [8.579, 7.855, 3.896], [3.711, 0.278, 3.128], [7.536, 1.645, 9.74], [1.119, 6.659, 5.731], [8.992, 9.857, 0.641], [7.449, 7.601, 7.379], [10.023, 1.264, 8.036], [9.513, 1.778, 4.585], [5.751, 5.374, 2.003]], "N": [[0.375, 10.32, 7.396], [6.917, 8.841, 0.149], [9.575, 7.867, 0.14], [5.765, 2.763, 6.286], [5.589, 0.457, 2.388], [5.806, 0.801, 8.974], [10.363, 0.319, 1.696], [0.17, 5.28, 1.46], [7.777, 5.47, 1.111], [2.166, 5.039, 9.534], [3.535, 4.692, 1.807], [9.124, 0.331, 9.535], [2.4, 4.521, 6.384], [5.348, 5.441, 10.61], [9.105, 2.884, 2.776], [3.798, 2.903, 9.63], [5.669, 8.455, 8.151], [4.11, 8.708, 2.471], [7.615, 6.459, 5.676], [3.02, 9.845, 4.911], [8.505, 1.228, 6.66], [4.732, 7.614, 5.345], [6.53, 7.145, 2.989], [10.563, 10.545, 4.731], [3.009, 1.568, 1.607], [2.234, 6.663, 4.113], [7.357, 6.498, 9.111]], "O": [[7.992, 1.015, 0.99], [10.336, 8.215, 2.76], [8.049, 9.352, 2.633], [10.627, 5.045, 5.522], [0.596, 2.822, 8.526], [6.242, 2.703, 0.455], [9.05, 5.853, 3.548], [10.243, 7.854, 5.386], [2.59, 7.17, 7.109], [5.079, 5.099, 4.66], [1.722, 10.245, 10.343], [8.031, 9.223, 5.681], [0.674, 2.223, 5.621], [1.634, 3.908, 3.478], [6.12, 3.598, 3.082], [7.621, 1.01, 4.22], [4.809, 5.699, 7.947], [3.682, 7.537, 9.851], [8.509, 3.554, 5.48], [1.063, 7.91, 9.031], [9.282, 8.262, 7.791], [3.184, 1.675, 7.031], [1.84, 7.203, 1.357], [10.032, 5.591, 9.053], [5.583, 0.015, 6.267], [1.929, 10.012, 2.274], [4.456, 10.024, 0.046], [7.632, 3.244, 8.446], [2.862, 9.892, 7.712], [0.657, 2.424, 0.539], [8.969, 3.236, 10.595], [3.849, 2.306, 4.019]]}}, "run_times": ["melt and quench on the learned potential PET-MAD-S 1.6 (with VASP's single points, to correct its pressure), 6 runs (101 to 103 atoms): 4,839 to 7,153 s each on 4 vCPUs (AMD EPYC).", "r²SCAN+rVV10 relaxation in VASP, 6 runs (101 to 103 atoms): 260 to 577 s each on 16 vCPUs (AMD EPYC, Intel Xeon).", "r²SCAN response to a field in VASP, 4 runs (101 to 103 atoms): 755 to 1,446 s each on 16 vCPUs (AMD EPYC, Intel Xeon).", "r²SCAN+rVV10 force constants in VASP, 4 runs (101 to 103 atoms): 452 to 845 s each on 16 vCPUs (AMD EPYC, Intel Xeon).", "r²SCAN+rVV10 elastic constants in VASP, 6 runs (101 to 103 atoms): 605 to 1,102 s each on 16 vCPUs (AMD EPYC).", "HSE06 levels in VASP, 4 runs (101 to 103 atoms): 162 to 215 s each on 16 vCPUs (AMD EPYC).", "r²SCAN optical spectrum in VASP, 4 runs (101 to 103 atoms): 589 to 923 s each on 16 vCPUs (AMD EPYC)."]}